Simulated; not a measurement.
{"step": "Rh(hfac)(CO)2* → Rh(hfac)(CO)* + CO*", "covered_by": "CO*, 9 in the cell, or 5.7 a nm²", "abbreviations": {"hfac": "hexafluoroacetylacetonate, C5HO2F6"}, "face": "Rh(111)", "about": "Part of a network of reactions for the thermal atomic layer deposition of Rh on itself. The slab was cut from the crystal at rev-vdW-DF2's lattice (a = 3.811 Å), and is 6.6 Å thick, with its lowest 50% of atoms held. In rev-vdW-DF2's tests of this slab with Cl, CO and an adatom, a finer k-mesh than the energies' moved an energy of adsorption by up to 0.01 eV (0.6%), a wider cell (where the site was the same) by 0.04 eV (2.1%), and more held layers by 0.06 eV (3.0%), where the percentages are of those energies' mean size. The clean slab has no moment in rev-vdW-DF2, but r²SCAN+rVV10 has a magnetic state that is 3 meV an atom lower, which isn't used.", "method": "Plane-wave PAW DFT in our DFT code. rev-vdW-DF2 made the structures and vibrations, from starts that learned potentials proposed, and r²SCAN+rVV10, optB88-vdW and RPBE are single points on those structures. optB88-vdW is close kin to rev-vdW-DF2, so their agreement shows little. RPBE has no dispersion, so it binds large fragments too weakly, to the slab and to each other. A star marks what is adsorbed. Energies are electronic, with no zero-point energy unless they say so. PET-MAD ran with D3 dispersion. The slab is Rh100, with its lowest 50 atoms held, in a cell of 1.57 nm² by 25 Å, with a dipole correction. Its k-mesh is 2×2 shifted for structures and 3×3 for energies, which are extrapolated from a Gaussian smearing of 0.2 eV. Each energy had a search for lower electronic states. rev-vdW-DF2's also tested for a magnet, and the other methods have spin only where it found one. In a bond or a structure the slab's atoms are marked (s) and the layer's (l), and z is from the slab's highest atom under the layer alone. Atoms count as bonded within 1.22 times the sum of their covalent radii plus 0.1 Å, and hollows of different stacking aren't told apart. Wavenumbers are with the slab held still, so by the reduced mass the stretch of a bond to one of its atoms is too low, by up to about half where that atom is much the lighter. The layer is held still too, so the stretch of a heavy atom's bond to one of its light atoms can be several times too low. The layer's copies are spectators, and whatever the equation names is added to them. Every structure has that same count, which stay whole on the slab but are arranged anew, and its energy is taken against the layer alone, as its own search arranged it, which needn't be the lowest way. What is added can squeeze the spectators into the rest of a small cell, which can cost more than on a wide face at this coverage. Only a metal atom that is added, bare or in a complex, may bond to spectators, and not if one of its ligands is their like. Any other bond to one counts as another species, and so as another step. Whether such a layer would form, or last at a process's temperature, isn't tested here. Each reactant and product is at its lowest found, in a cell of its own with the whole layer. But Rh(hfac)(CO)2* was sought by landing the free molecule, so a lower form may lie behind a barrier. A path may pass through such a form, and the values still count from the given one.", "the_layer_alone_in_rev-vdW-DF2": {"copies_by_their_bonds": {"C to 3 Rh": 9}}, "search": "The learned potential PET-MAD began 18 scans and 40 guesses with the bonds half made, tried tops in 64 further arrangements of the spectators, and refined the lowest. DFT tried 3 of its lowest paths, and a lower one may exist. Moves between sites, of the spectators too, are taken to be faster than the step.", "known_errors": ["Against 15 barriers of small molecules on Ru, Rh, Ir and NiAl, derived from measurements (three are those of functionals that match molecular beams, one of them RPBE), the mean absolute error was 0.41 eV (46% of the mean size) in rev-vdW-DF2, 0.50 (55%) in r²SCAN+rVV10, 0.35 (39%) in optB88-vdW and 0.16 (18%) in RPBE. On average rev-vdW-DF2 put the 7 from the gas 0.56 eV (77%) too low, the 5 splittings on the surface 0.29 eV (31%) too low and the 3 recombinations 0.28 eV (22%) too high. In rev-vdW-DF2, 29 differences between them of over 0.2 eV (0.87 on average) were 58% off, and 86% had the right sign. So rev-vdW-DF2 missed our pass mark (0.2 eV and 25%, with differences under 50% off and 85% right in sign). RPBE met it. Trends between faces are barely tested. No measured case had a halogen, a precursor or a large ligand, or was on Mo or a silicide.", "In all 26 whole reactions that were checked against tabulated enthalpies (of metal halides, carbonyls and RuO₄), all four methods put the way from the gaseous precursor to the film too far uphill, by a mean 1.6 to 1.9 eV a molecule (47% to 57% of the mean size). Their spread doesn't show this error, and how it's shared among the steps is unknown.", "That check is of clean faces. Among spectators only two values were checked, water's binding among O on Ru and CO's barrier to burning among O on Rh (with 0.44 of a layer, against the measured 0.5), and the mean absolute error was 0.18 eV (20% of the mean size) in rev-vdW-DF2, 0.33 (37%) in r²SCAN+rVV10, 0.18 (21%) in optB88-vdW and 0.27 (30%) in RPBE. These are too few for a pass.", "A lower arrangement may exist. A fragment that is no step's reactant has seldom had such a start.", "Of 161 random states and tops on covered faces, a search twice as long from another seed found one lower by over 0.1 eV for 29 (18%), by 1.12 eV at most, and only a higher one for 25. It found one for 1 of the 2 that had none.", "In 14 random cases with no spin in the narrower cells, VASP's r²SCAN+rVV10 gave the saddles' heights over their two ends within 0.008 eV of this program's on average (1.0% of their mean size), and 0.04 eV at worst."], "outcome": "The top is a saddle that was converged on DFT's forces, with a negative curvature along its mode. DFT relaxations from its two sides gave the structures before and after it. Those could stop at 0.05 eV/Å, so either may be a shelf and no true minimum.", "top_above_the_reactants_eV": {"covered": {"rev-vdW-DF2": 0.27, "r²SCAN+rVV10": 0.38, "optB88-vdW": 0.24, "RPBE": -0.04, "range": "0.42 eV, 181% of their mean size (0.14 eV without RPBE)"}, "clean": {"rev-vdW-DF2": 0.4, "r²SCAN+rVV10": 0.44, "optB88-vdW": 0.38, "RPBE": 0.27}}, "top_above_the_free_molecule_eV": {"covered": {"rev-vdW-DF2": -2.2, "r²SCAN+rVV10": -3.14, "optB88-vdW": -2.45, "RPBE": 1.48, "range": "4.62 eV, 199% of their mean size (0.94 eV without RPBE)", "signs": "differ, but only by RPBE's"}, "clean": {"rev-vdW-DF2": -2.98, "r²SCAN+rVV10": -3.82, "optB88-vdW": -3.04, "RPBE": -0.14}}, "rise_of_the_top_from_the_clean_face_eV": {"rev-vdW-DF2": 0.78, "r²SCAN+rVV10": 0.68, "optB88-vdW": 0.58, "RPBE": 1.62, "range": "1.04 eV, 114% of their mean size (0.20 eV without RPBE)", "signs": "agree"}, "entrance": "PET-MAD pressed the molecule through the layer onto the slab and lifted it off in several ways, and DFT relaxed only the highest point of the lowest one or two, with the height of its centre held and springs that keep its bonds from stretching far, which can raise it. A point whose layer then moved by over 0.8 Å is passed over, so the easiest way in may be lower. It lay 3.2 Å from the slab, and at -0.29 eV against the free molecule in rev-vdW-DF2. So no clear barrier over the gas was seen, but the potential may hide one further in. The layer moved by up to 0.6 Å in that relaxation, so a point further in may lie higher.", "rates": {"about": "By transition-state theory, at kT/h over the highest in free energy of the top and the two sides, with no tunnelling, diffusion or count of equivalent paths. Where two fragments meet, a constant is per site, and is to be multiplied by both coverages. The adsorbate's atoms vibrate harmonically on a rigid slab, with imaginary modes and those under 50 cm⁻¹ raised to that, which understates the entropy of what is loosely bound. They leave out the layer's own vibrations and the entropy of its arrangements. The products apart have no energy here, so no rise to them is counted.", "°C": [200, 300, 400], "forward": {"rev-vdW-DF2_zero_point_change_to_the_top_eV": -0.01, "rev-vdW-DF2_prefactor_over_the_top_at_300_°C_per_s": "1.7e+13", "log10_rate_constant_per_s": {"rev-vdW-DF2": [10.4, 11.0, 11.3], "r²SCAN+rVV10": [9.3, 10.0, 10.5], "optB88-vdW": [10.7, 11.2, 11.5], "RPBE": [13.0, 13.1, 13.1], "range": [3.7, 3.1, 2.6], "range_without_RPBE": [1.4, 1.2, 1.0]}}, "from_the_gas": {"about": "Of an ideal gas that is trapped at every collision, and then either leaves or takes this step, on 15 sites a nm². It assumes a free way to where the path begins, which may be a ready hole in the layer, so the real chance may be orders of magnitude lower.", "collisions_per_site_and_s_at_10_Pa": [4200.0, 3800.0, 3500.0], "log10_chance_per_collision_if_the_way_in_is_free": {"rev-vdW-DF2": [0.0, 0.0, 0.0], "r²SCAN+rVV10": [0.0, 0.0, 0.0], "optB88-vdW": [0.0, 0.0, 0.0], "RPBE": [-23.7, -20.8, -18.7], "range": [23.7, 20.8, 18.7], "range_without_RPBE": [0.0, 0.0, 0.0]}}}, "in_rev-vdW-DF2": {"apart": {"Rh(hfac)(CO)2*": "Rh to 3 Rh; C to 1 Rh (×4); C to 2 Rh"}, "along_the_path": {"before": {"eV_against_the_top_on_the_structures_mesh": -0.25, "parting_Rh1–C2_Å": 2.06, "bonded": "Rh to 3 Rh; C to 1 Rh (×4); O to 1 Rh"}, "top": {"eV_against_the_top_on_the_structures_mesh": 0.0, "parting_Rh1–C2_Å": 2.75, "bonded": "Rh to 3 Rh; C to 1 Rh (×4); O to 1 Rh"}, "after": {"eV_against_the_top_on_the_structures_mesh": -0.16, "parting_Rh1–C2_Å": 3.17, "bonded": "Rh to 3 Rh; C to 2 Rh; C to 1 Rh (×3); O to 1 Rh"}}, "at_the_top": {"bonds_to_the_slab_Å": {"Rh1–Rh(s)": [2.44, 2.7, 2.7], "C2–Rh(s)": [1.88], "C4–Rh(s)": [2.06], "O6–Rh(s)": [2.31], "C7–Rh(s)": [2.1], "C8–Rh(s)": [2.28]}, "own_bonds_Å": {"C2–O3": 1.16, "Rh1–C4": 1.96, "C4–O5": 1.17, "Rh1–O6": 2.09, "O6–C7": 1.37, "C7–C8": 1.5, "C8–C10": 1.44, "Rh1–O11": 2.05, "C10–O11": 1.26, "C10–C12": 1.56, "C12–F13": 1.36, "C12–F14": 1.34, "C12–F15": 1.34, "C7–C16": 1.55, "C16–F17": 1.36, "C16–F18": 1.36, "C16–F19": 1.35}, "bader_charge_e": -0.52, "bader_charges_e": {"Rh1": 0.64, "C2": 0.9, "O3": -1.06, "C4": 0.87, "O5": -1.03, "O6": -0.96, "C7": 0.51, "C8": -0.11, "C10": 0.81, "O11": -1.02, "C12": 1.8, "F13": -0.63, "F14": -0.61, "F15": -0.62, "C16": 1.75, "F17": -0.63, "F18": -0.64, "F19": -0.61}, "work_function_eV": {"the_layer_alone": 6.86, "with_it": 6.59}, "wavenumbers_cm-1": "174i 39 52 57 64 68 73 80 96 113 118 128 167 175 194 211 218 220 242 255 265 308 341 363 367 388 399 419 441 473 488 494 498 511 559 571 630 657 684 734 760 823 917 973 1040 1064 1083 1093 1129 1157 1164 1206 1371 1471 1883 1935 3045", "to_the_nearest_spectators_Å": ["H9–O(l) 2.64", "O5–O(l) 2.84", "O5–O(l) 2.85"], "structure_Å": "Rh1 0.00 0.00 1.94; C2 -1.01 -2.55 1.71; O3 -1.16 -2.86 2.82; C4 -1.89 0.49 2.15; O5 -2.61 0.70 3.04; O6 2.02 -0.55 2.02; C7 2.99 0.41 1.94; C8 2.68 1.88 2.07; H9 3.57 2.45 2.32; C10 1.53 2.32 2.80; O11 0.46 1.69 3.01; C12 1.59 3.68 3.55; F13 0.92 4.65 2.87; F14 1.04 3.56 4.76; F15 2.86 4.10 3.70; C16 4.15 -0.02 2.86; F17 4.52 -1.31 2.65; F18 5.26 0.75 2.72; F19 3.76 0.08 4.15; Rh(s) -0.57 -1.81 0.03; Rh(s) -1.89 0.54 0.09; Rh(s) 0.77 0.57 -0.30; Rh(s) 2.15 -1.76 0.05; Rh(s) 3.49 0.51 -0.10; Rh(s) 2.15 2.81 0.05; O(l) 5.87 3.75 2.49; O(l) -4.63 -1.23 2.52; O(l) -5.22 1.81 2.72"}}, "notes": ["Where a top lies below the reactants or the products, the barrier is only the rise to the higher of those.", "In RPBE the reactant lies above the free molecule at this structure, so barriers and rates from that state mean little there."], "run_times": ["a search for a fragment's layers with the learned potential PET-MAD (162 atoms): 3,281 s on 16 vCPUs (AMD EPYC).", "anneals by molecular dynamics, and relaxations with a learned potential, and not DFT (118 atoms): 119 s on one shared H100.", "relaxations with a learned potential, and not DFT (118 atoms): 2 s on one shared H100.", "rev-vdW-DF2 relaxation of a slab in our DFT code, 4 runs (118 atoms): 148 to 1,410 s each on 16 vCPUs (AMD EPYC, Intel Xeon).", "rev-vdW-DF2 single point on a slab in our DFT code, with a search for lower electronic states, 3 runs (118 to 137 atoms): 72 to 1,687 s each on 16 vCPUs (AMD EPYC).", "a search for a fragment's poses with the learned potential PET-MAD (119 atoms): 3,265 s on 16 vCPUs (Intel Xeon).", "a search for a step's saddles with the learned potential PET-MAD, 2 runs (119 to 137 atoms): 1,345 to 1,465 s each on 16 vCPUs (AMD EPYC, Intel Xeon).", "a search for a fragment's poses among spectators with the learned potential PET-MAD (137 atoms): 2,190 s on 16 vCPUs (Intel Xeon).", "rev-vdW-DF2 search for a saddle and its ends in our DFT code, with the learned potential PET-MAD choosing the steps (137 atoms): 1,750 s on 16 vCPUs (AMD EPYC).", "r²SCAN+rVV10 single point on a slab in our DFT code, with a search for lower electronic states, 2 runs (118 to 137 atoms): 504 to 601 s each on 16 vCPUs (AMD EPYC).", "optB88-vdW single point on a slab in our DFT code, with a search for lower electronic states, 2 runs (118 to 137 atoms): 138 to 162 s each on 16 vCPUs (AMD EPYC).", "RPBE single point on a slab in our DFT code, with a search for lower electronic states, 2 runs (118 to 137 atoms): 99 to 245 s each on 16 vCPUs (AMD EPYC, Intel Xeon).", "rev-vdW-DF2 force constants of an adsorbate by finite differences in our DFT code, 4 runs (137 atoms): 1,160 to 4,315 s each on 16 vCPUs (AMD EPYC, Intel Xeon)."]}